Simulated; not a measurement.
{"formula": "CsTbSiS4", "space_group": "P2_12_12_1", "property": "effective masses", "method": {"name": "r²SCAN+rVV10 without spin–orbit coupling or phonons, as the bare bands' conductivity masses, averaged over each edge's carriers at 300 K", "program": "Our DFT code and BoltzTraP2 26.3.1", "known_error": "We have no test with 4f electrons in the core, and in our tests against HSE06 with spin–orbit coupling, r²SCAN's mean masses were 8% off for the electrons of 12 semiconductors and 13% off for the holes of nine, which were mostly too light."}, "notes": ["A carrier's mass is the harmonic mean over directions.", "The distance to the next band is the least at one k-point, among the states within 0.1 eV of the edge.", "Real 4f levels, which are left out, can lie within the gap, and then take the place of a band edge.", "Values are capped at 50 mₑ. A heavier mass is only rough, and the interpolation's noise can make it far too light.", "Coordinates of k are in the reciprocal axes of the conventional cell.", "The remaining notes are on the crystal's structure and ground state.", "Tb is calculated as trivalent, with its 4f electrons held in the core, so their moment and levels are left out. Its PAW file is pslibrary's, regenerated with an added f projector that was set by agreement with VASP.", "The gap in r²SCAN+rVV10 is usually too narrow, but the 4f levels that are left out, above all Pr's and Tb's, can really lie inside a wide gap, and make the real one narrower still."], "values": {"electron_mass_mₑ": 1.6, "electron_masses_by_direction_mₑ": {"along b": 0.85, "along a": 1.4, "along c": "over 50"}, "electron_density_of_states_mass_mₑ": 3.0, "effective_density_of_conduction_states_at_300_K_per_cm3": 1.3e+20, "conduction_bottom_at": "zone-boundary point k = (0.5, 0, 0.5)", "distance_to_the_next_conduction_band_eV": 0.0, "hole_mass_mₑ": 2.2, "hole_masses_by_direction_mₑ": {"along b": 0.94, "along a": 3.1, "along c": "over 50"}, "hole_density_of_states_mass_mₑ": 4.7, "effective_density_of_valence_states_at_300_K_per_cm3": 2.5e+20, "valence_top_at": "near k = (0.33, 0, 0)", "distance_to_the_next_valence_band_eV": 0.0}, "structure": {"cell": {"a": 6.318, "b": 6.667, "c": 17.575}, "sites": [["Cs", "4a", -0.0016, 0.01, 0.0315], ["Tb", "4a", 0.2072, 0.5177, 0.7281], ["Si", "4a", 0.2102, 0.0196, 0.3337], ["S", "4a", 0.0547, 0.5153, 0.0945], ["S", "4a", 0.0666, 0.7477, 0.8544], ["S", "4a", 0.1043, 0.246, 0.8456], ["S", "4a", 0.111, 0.0722, 0.2202]], "relaxed_in": "r²SCAN+rVV10", "starting_structure": "a measured one from the Crystallography Open Database"}, "ground_state": {"method": "r²SCAN+rVV10", "program": "our DFT code", "energy_above_hull_meV_per_atom": 0, "magnetic_order_without_4f_moments": "none"}, "notes_on_the_results": {"notes": ["Electrons, whose edge lies at the zone-boundary point k = (0.5, 0, 0.5): 0.85 mₑ along b, 1.44 along a and 270 along c, with a harmonic mean of 1.60. Their density-of-states mass, with all bands and valleys, is 2.99 mₑ. Two bands meet at the edge.", "Holes, whose edge lies at a point near k = (0.33, 0, 0): 0.94 mₑ along b, 3.13 along a and 110 along c, with a harmonic mean of 2.15. Their density-of-states mass, with all bands and valleys, is 4.65 mₑ. At the edge's own wavevector, the next band lies 0.01 eV lower. Among the states within 0.1 eV of the edge, that vertical distance falls to zero."]}, "run_times": {"this_property": ["Our DFT code, r²SCAN+rVV10 single point with band energies, 5 runs (28 atoms, 12 k-points): from 24 s (bands at 22 k-points) to 2.6 min (bands at 320 k-points) on 16 vCPUs (AMD EPYC), summing to 7.0 min.", "Our DFT code, r²SCAN+rVV10 single point with band energies (28 atoms, 12 k-points, bands at 1 k-point): 26 s on 4 vCPUs (AMD EPYC).", "BoltzTraP2, band interpolation and Boltzmann transport (28 atoms, 13 bands, 238 irreducible k-points): 5 s on 4 vCPUs (AMD EPYC).", "Together these used 1.9 vCPU-hours."]}}